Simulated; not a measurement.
{"formula": "Ba3U2VS9", "space_group": "P-3m1", "property": "band gap", "method": {"name": "HSE06, without phonons or spin–orbit coupling", "program": "dft", "known_error": "We have no test on such magnets, and in our tests on four magnetic dioxides of actinides HSE06 missed the measured gap by 0.3 eV on average."}, "notes": ["Whether the gap is direct is judged in the zone of the magnetic cell, which is twice as large as the crystal's primitive cell and folds its bands.", "HSE06 can open a false gap in a magnetic chalcogenide, pnictide or intermetallic compound of V, Cr, Fe, Co or Ni that is really a metal, or make a real gap far too wide: in one of our tests three times the measured one.", "Spin–orbit coupling, which is left out, splits a partly filled f shell, and may change this gap markedly.", "The remaining notes are on the crystal's structure and ground state.", "A partly filled 5f shell has several states in r²SCAN, and a calculation can end in one that is up to 0.1 eV per atom above the lowest, with another gap and another ranking of the magnetic orders.", "The ground state's moments on uranium are the spins alone, without the orbital moments that spin–orbit coupling brings. The real moments on uranium, and their order, may be quite different, or they may vanish.", "r²SCAN puts the filled 5f levels of uranium too high and the empty ones too low, so the real gap may be much wider than r²SCAN's.", "r²SCAN+rVV10 can choose the wrong magnetic order, or give one to a crystal that really has none."], "structure": {"cell": {"a": 7.104, "c": 8.753}, "sites": [["Ba", "1a", 0, 0, 0], ["Ba", "2d", "1/3", "2/3", 0.337], ["U", "2d", "1/3", "2/3", 0.8147], ["V", "1b", 0, 0, 0.5], ["S", "3e", 0.5, 0, 0], ["S", "6i", 0.1598, 0.8402, 0.6607]], "relaxed_in": "r²SCAN+rVV10", "starting_structure": "a calculated one from the Alexandria database"}, "values": {"band_gap_eV": 1.27, "gap_type": "indirect", "least_direct_gap_eV": 1.48, "band_gap_with_spin_orbit_eV": null}, "ground_state": {"method": "r²SCAN+rVV10", "program": "dft", "energy_above_hull_meV_per_atom": 15, "band_gap_eV": 0.56, "band_gap_with_spin_orbit_eV": 0.47, "magnetic_order": "antiferromagnetic"}, "notes_on_the_results": {"notes": ["HSE06 with spin–orbit coupling isn't set up here for magnets. The change that the coupling makes in r²SCAN+rVV10 would leave a gap of 1.19 eV, but what it does to this partly filled shell there needn't hold in HSE06."]}, "run_times": {"this_property": ["HSE06 single point with band energies (30 atoms, 9 k-points, bands at 5 k-points, spin-polarised): 8.9 min on 16 vCPUs (AMD EPYC).", "HSE06 single point with band energies (30 atoms, 9 k-points, bands at 5 k-points, spin-polarised): 6.6 min on 32 vCPUs (Intel Xeon).", "PBEsol+U single point, 2 runs (30 atoms, 4 k-points, spin-polarised): 8 to 9 s each on 4 vCPUs (AMD EPYC).", "PBEsol+U search for the lowest filling of the orbitals (30 atoms, 4 k-points, spin-polarised, light settings): 23 s on 4 vCPUs (AMD EPYC).", "Together these used 6.0 vCPU-hours."]}}